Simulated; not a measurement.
{"formula": "AgF2", "space_group": "Immm", "property": "effective masses", "method": {"name": "r²SCAN+rVV10 without spin–orbit coupling or phonons, as the bare bands' conductivity masses, averaged over each edge's carriers at 300 K", "program": "The DFT code and BoltzTraP2 26.3.1"}, "notes": ["A carrier's mass is the harmonic mean over directions.", "The distance to the next band is the least at one k-point, among the states within 0.1 eV of the edge.", "The masses are averaged over magnetic domains.", "The moments are held in their order, which a real crystal may have lost at 300 K. Another order, even of nearly the same energy, can halve or double a heavy mass.", "The remaining notes are on the crystal's structure and ground state.", "Without a U, the gap in r²SCAN+rVV10 of a compound with moments on an open d shell can be several times too narrow.", "r²SCAN+rVV10 can choose the wrong magnetic order, or give one to a crystal that really has none."], "caution": "Some of these results are doubtful; see the notes after them.", "structure": {"cell": {"a": 3.343, "b": 4.47, "c": 5.463}, "sites": [["Ag", "2a", 0, 0, 0], ["F", "4j", 0.5, 0, 0.2395]], "relaxed_in": "r²SCAN+rVV10", "starting_structure": "a calculated one from the Open Quantum Materials Database"}, "values": {"electron_mass_mₑ": 3.4, "electron_masses_by_direction_mₑ": {"along a": 1.2, "along b": 17, "along c": 28}, "electron_density_of_states_mass_mₑ": 7.2, "effective_density_of_conduction_states_at_300_K_per_cm3": 4.8e+20, "distance_to_the_next_conduction_band_of_its_spin_eV": 4.44, "hole_mass_mₑ": 4.3, "hole_masses_by_direction_mₑ": {"along a": 3.2, "along c": 4.5, "along b": 6.2}, "hole_density_of_states_mass_mₑ": 5.0, "effective_density_of_valence_states_at_300_K_per_cm3": 2.8e+20, "distance_to_the_next_valence_band_of_its_spin_eV": 0.09}, "ground_state": {"method": "r²SCAN+rVV10", "program": "dft", "energy_above_hull_meV_per_atom": 49, "magnetic_order": "antiferromagnetic"}, "notes_on_the_results": {"notes": ["The gap of these bands, 0.88 eV, is well under HSE06's, 2.69, so their edges may be other states than the real ones, or have other shapes.", "The magnetic cell is twice as large as the crystal's primitive cell. That folds the bands, so the next band can be the same one, brought from another wavevector.", "The remaining notes are on the crystal's structure and ground state.", "The crystal's relaxation began in space group C2/m with 3 atoms in the primitive cell, and ended within 0.03 Å of the higher symmetry of space group Immm.", "The crystal lies 49 meV per atom above another structure of this formula, a measured one (COD 1509321) in space group Pbca.", "Against the structure on which the magnetic orders were first compared, the lowest one's relaxation strains the crystal by up to 2.1% and shifts atoms by up to 0.04 Å."], "on_the_method": {"known_error": "We have no test on magnets or on bands as narrow as its electrons' and holes', whose masses depend strongly on the functional, and whose real carriers often hop as small polarons."}}, "run_times": {"this_property": ["r²SCAN+rVV10 single point with band energies, 5 runs (6 atoms, 576 k-points, spin-polarised): from 8 s (bands at 170 k-points) to 15 s (bands at 320 k-points) on 16 vCPUs (Intel Xeon), summing to 64 s.", "BoltzTraP2, band interpolation and Boltzmann transport (6 atoms, 8 bands, 703 irreducible k-points): 23 s on 4 vCPUs (Intel Xeon).", "Together these used 19 vCPU-minutes."]}}